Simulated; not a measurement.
{"formula": "CdS", "space_group": "F-43m", "property": "refractive index and optical absorption", "method": {"name": "r²SCAN by independent particles, moved to HSE06's gap, without excitons, local fields, phonons or spin–orbit coupling", "program": "dft", "known_error": "In our tests on 54 crystals with direct gaps over 1.2 eV, it missed the refractive index measured below the gap by 3% on average, while Abbe numbers were about a quarter too high, and absorption near the edge was often only half the measured."}, "notes": ["The onsets share the error of HSE06's gap. In our tests on 150 semiconductors to which it gave 1 to 4 eV, HSE06 missed the measured gap by 0.3 eV on average, and was up to about 1 eV too narrow in ionic ones.", "The remaining notes are on the crystal's structure and ground state.", "The gap in r²SCAN is typically 20 to 30% too narrow, by our tests."], "caution": "Some of these results are doubtful; see the notes after them.", "structure": {"cell": {"a": 5.878}, "sites": [["Cd", "4a", 0, 0, 0], ["S", "4c", 0.25, 0.25, 0.25]], "relaxed_in": "r²SCAN", "starting_structure": "a measured one from the Crystallography Open Database"}, "values": {"refractive_index_at_long_wavelengths": 2.29, "electronic_permittivity": 5.24, "refractive_index_at_589_nm": 2.57, "abbe_number": null, "onset_of_direct_absorption_at_1_per_μm_eV": 2.12, "onset_above_band_gap_eV": 0.02, "onset_of_direct_absorption_at_10_per_μm_eV": 3.34, "direct_absorption_at_589_nm_per_μm": 0, "efficiency_of_an_ideal_solar_cell_0.5_μm_thick_by_direct_absorption_percent": 19.7}, "measured": ["Measured: electronic permittivity 5.27 (zincblende).", "Measured: refractive index 2.5 (hawleyite, at 589 nm)."], "ground_state": {"method": "r²SCAN", "program": "dft", "energy_above_hull_meV_per_atom": 0, "magnetic_order": "none"}, "notes_on_the_results": {"notes": ["Every transition is moved up by 0.57 eV, which makes the least direct gap 2.11 eV, as in HSE06. That is also its band gap.", "The transition across r²SCAN's least direct gap, at Γ, is allowed: its Kane energy 2|p|²/m is 8.5 eV, as a mean over polarisations. That is summed over the 3 transitions within about 0.03 eV of the lowest.", "Up to 9 eV, the mean ε₂, smoothed, has peaks of 5.0 at 4.9 eV, 9.1 at 6.6 eV, 7.5 at 7.9 eV and 8.0 at 8.6 eV.", "The index rises by 0.0871 from 656 to 486 nm, for an Abbe number of 18.1, which doesn't count, since the crystal absorbs at or near those wavelengths.", "Sunlight (AM1.5G) offers 12.3 mA/cm² above the band gap of 2.11 eV, of which a film 500 nm thick on a mirror, with no reflection at its front, absorbs 11.8. With only the radiative loss of a perfect absorber with that gap, a film's efficiency would be 19.7%."]}, "run_times": {"this_property": ["HSE06 single point (2 atoms, 6×6×6 k-mesh): 4 s on 16 vCPUs (Intel Xeon).", "r²SCAN single point with independent-particle optics, 2 runs (2 atoms, 7×7×7 k-mesh): 3 s (1 k-point for the optics, 5 empty bands) and 5 s (11 empty bands) on 4 vCPUs (Intel Xeon).", "Together these used 96 vCPU-seconds."]}}